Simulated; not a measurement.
{"formula": "CsRb2Sn2F7", "space_group": "C2/m", "property": "relaxed structure and formation energy", "method": {"name": "r²SCAN", "program": "dft", "known_error": "On oxides and halides in our tests, it missed measured formation enthalpies by 0.07 eV per atom and volumes by 1% on average. Its competing phases and elements may have used any of our builds. Put on one zero, their energies agreed within 0.13 meV per atom in nine of ten, but about one magnetic run in fifty ended in another state."}, "notes": ["A learned potential took the relaxation's first steps, and DFT finished it. No distortion of lower symmetry was looked for, except any that an order of spins or orbitals brings, so the crystal may be unstable against one.", "The values with spin–orbit coupling rest on a further run, with no atom moved. All the others leave it out.", "The hull is built from a list of measured and predicted phases of these elements, in the same method. Most of those were relaxed by a learned potential and then loosely by DFT, which in a few left the potential's cell as it was.", "A label such as F1 counts that element's sites, in the structure's order.", "The formation energy is relative to bcc Cs, bcc Rb, grey Sn and F₂ molecules.", "Our list of phases has no other structure of this formula, so none was compared.", "The gap of a halide in r²SCAN is typically 25 to 35% too narrow, by our tests."], "values": {"formation_energy_eV_per_atom": -2.678, "energy_above_hull_meV_per_atom": 57, "cohesive_energy_eV_per_atom": 3.92, "band_gap_eV": 3.61, "gap_is_direct": false, "least_direct_gap_eV": 3.81, "density_g_per_cm3": 4.08, "volume_Å3_per_atom": 22.87, "magnetic_order": "none", "formation_energy_with_spin_orbit_eV_per_atom": -2.674, "band_gap_with_spin_orbit_eV": 3.6, "least_direct_gap_with_spin_orbit_eV": 3.77, "dimensions_of_bonding": 3, "is_polar": false, "nearest_neighbours_Å": {"Sn–F": 2.06, "Rb–F": 2.68, "Cs–F": 3.23}, "neighbours": {"Cs": "12 F (4 at 3.23, 6 at 3.38 and 2 at 3.70 Å) [distorted CsF₁₂ cuboctahedron]", "Rb": "6 F at 2.68 to 3.26 Å [2 more F at 3.79 Å]", "Sn": "4 F (2 at 2.06, 1 at 2.20 and 1 at 2.30 Å) [SnF₄, all to one side, with angles of 82, 87 and 158°]", "F1": "2 Sn at 2.30 Å (180° apart) and 4 Cs (2 at 3.38 and 2 at 3.70 Å)", "F2": "1 Sn at 2.20 Å and 2 Rb at 2.68 and 2.74 Å", "F3": "1 Sn at 2.06 Å, 2 Rb at 3.00 and 3.26 Å and 2 Cs at 3.23 and 3.38 Å"}, "shortest_distances_of_other_pairs_Å": {"Rb–Sn": 3.73, "Cs–Rb": 3.91, "Cs–Sn": 3.99}, "lowest_mixture_of_other_formulas": [{"formula": "RbSnF3", "space_group": "P2_1/c", "share_of_atoms": 0.417, "formation_energy_eV_per_atom": -2.703, "structure_is_from": "the Materials Project"}, {"formula": "Cs2SnF6", "space_group": "P-3m1", "share_of_atoms": 0.375, "formation_energy_eV_per_atom": -3.016, "structure_is_from": "the Materials Project"}, {"formula": "RbF", "space_group": "Fm-3m", "share_of_atoms": 0.167, "formation_energy_eV_per_atom": -2.87, "structure_is_from": "the Materials Project"}, {"formula": "Sn", "share_of_atoms": 0.042}], "energy_above_that_mixture_meV_per_atom": 57}, "structure": {"cell": {"a": 6.766, "b": 7.392, "c": 11.339, "beta": 104.57}, "sites": [["Cs", "2a", 0, 0, 0], ["Rb", "4i", 0.1364, 0, 0.3562], ["Sn", "4i", 0.4288, 0, 0.7906], ["F", "2b", 0, 0.5, 0], ["F", "4i", 0.2445, 0, 0.6003], ["F", "8j", 0.2177, 0.1911, 0.8096]], "relaxed_in": "r²SCAN", "before_relaxation": {"source": "a calculated one from the Alexandria database", "space_group": "C2/m", "cell": {"a": 6.644, "b": 7.417, "c": 11.914, "beta": 105.28}, "sites": [["Cs", "2a", 0, 0, 0], ["Rb", "4i", 0.1517, 0, 0.3655], ["Sn", "4i", 0.423, 0, 0.7932], ["F", "2b", 0, 0.5, 0], ["F", "4i", 0.2622, 0, 0.6009], ["F", "8j", 0.192, 0.1939, 0.8013]]}}, "notes_on_the_results": {"notes": ["Through its 4 F, Sn shares a corner with 1 Sn (Sn–F–Sn 180°). That count leaves out Cs and Rb.", "No moments survive from a start with parallel spins.", "The band gap is indirect, from the zone-boundary point k = (0, 1, 0) to Γ. The least direct gap lies at the zone-boundary point k = (0, 1, 0). Here k is in the reciprocal axes of the conventional cell."]}, "run_times": {"relaxation_and_ground_state": ["The learned potential PET-MAD, first guess at the structure, which DFT may not use (12 atoms): 14 s on 4 vCPUs (AMD EPYC).", "r²SCAN single point, 3 runs (12 atoms): from 10 s (24 k-points) to 26 s (144 k-points) on 4 vCPUs (Intel Xeon), summing to 58 s.", "r²SCAN relaxation (12 atoms, 48 k-points, 7 steps): 6 s on 16 vCPUs (Intel Xeon).", "r²SCAN single point with band energies (12 atoms, 45 k-points, bands at 77 k-points): 13 s on 16 vCPUs (Intel Xeon).", "r²SCAN single point with band energies (12 atoms, 45 k-points, bands at 10 k-points): 13 s on 4 vCPUs (Intel Xeon).", "r²SCAN+SOC single point with band energies (12 atoms, 24 k-points, bands at 10 k-points): 17 s on 16 vCPUs (Intel Xeon).", "Together these used 15 vCPU-minutes."]}}